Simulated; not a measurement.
{"material": "Mn₃NiN on SiGe(001)", "family": "metallic compounds on silicon and germanium", "design": {"semiconductor": "SiGe", "face": "(001)", "contact": "Mn3NiN"}, "method": "Our DFT code. The contact is strained by up to 7% to fit the semiconductor's face, in up to eight orientations. For each, the learned potential PET-MAD searches where the two crystals end and how their outer atoms lie. Cells are ranked by its interface energy plus its energy for straining 1 nm of the contact. The lowest four, of those within 0.4 J/m² of the lowest, are relaxed in r²SCAN with PAW at 480 eV. Each alternates semiconductor and contact, with no vacuum and two interfaces, which are searched separately. Unless the face is polar, its barrier is the mean of the two. The electrostatic potential in the semiconductor's middle places the bulk's HSE06 band edges against r²SCAN's Fermi level, and the result is the mean over the cells. A cell's k-mesh is shifted to leave out the zone's centre and its other high-symmetry points, so that r²SCAN's narrow gap holds the Fermi level back less. VASP supplied the edges' small steps from the k-mesh to the true extrema, and the valence edge's rise by spin–orbit coupling.", "check_against_measurements": {"summary": "This method failed its comparison with measurements on such contacts. Against published barriers of 12 compound contacts on Si and Ge, half of them sputtered nitrides and most with one reading, it was 0.30 eV off (root mean square). The difference between two contacts was 0.36 eV off, which is worse than the 0.26 eV of predicting none, and had the right sign in only 7 of 18 pairs that differ by 0.2 eV or more. Three of the nitrides, including the worst miss, had an amorphous layer at the interface, which the calculation lacks, but it fails without them too. SiGe and interface energies are unchecked. So these values are this method's, and aren't known to be a real contact's.", "properties": {}}, "no_result": "2 of its 2 cells gave no result, as their electrons didn't reach self-consistency, their distances or energies were impossible, or their runs were lost.", "run_times": ["structure search with the learned potential PET-MAD, 3 runs (139 to 189 atoms): 629 to 1,103 s each on 16 vCPUs (AMD EPYC, Intel Xeon)."]}